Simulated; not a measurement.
{"step": "Si3H8* → SiH3SiH2SiH2* + H*", "covered_by": "Cl*, 7 in the cell, or 7.2 a nm²", "face": "CsCl-type RuSi(110)", "about": "Part of a network of reactions for the thermal atomic layer deposition of RuSi on itself. The slab was cut from the crystal at rev-vdW-DF2's lattice (a = 2.931 Å), and is 6.3 Å thick, with its lowest 50% of atoms held and Ru and Si outermost. In rev-vdW-DF2 it had the lowest surface energy of 8 endings of 5 low-index faces that aren't polar, each in its smallest cell, at chemical potentials midway between those of the film's equilibria with its two neighbouring solids. In rev-vdW-DF2's tests of this slab with Cl, CO and an adatom, a finer k-mesh than the energies' moved an energy of adsorption by up to 0.03 eV (1.5%), a wider cell (where the site was the same) by 0.02 eV (1.1%), and more held layers by 0.04 eV (2.2%), where the percentages are of those energies' mean size. The film is taken to be this form of the crystal, though it may grow in another, or be amorphous.", "method": "Plane-wave PAW DFT in our DFT code. rev-vdW-DF2 made the structures and vibrations, from starts that learned potentials proposed, and r²SCAN+rVV10, optB88-vdW and RPBE are single points on those structures. optB88-vdW is close kin to rev-vdW-DF2, so their agreement shows little. RPBE has no dispersion, so it binds large fragments too weakly, to the slab and to each other. A star marks what is adsorbed. Energies are electronic, with no zero-point energy unless they say so. PET-MAD ran with D3 dispersion. The slab is Ru32Si32, with its lowest 32 atoms held, in a cell of 0.97 nm² by 25 Å, with a dipole correction. Its k-mesh is 2×2 shifted for structures and 3×3 for energies, which are extrapolated from a Gaussian smearing of 0.2 eV. Each energy had a search for lower electronic states. rev-vdW-DF2's also tested for a magnet, and the other methods have spin only where it found one. In a bond or a structure the slab's atoms are marked (s) and the layer's (l), and z is from the slab's highest atom under the layer alone. Atoms count as bonded within 1.22 times the sum of their covalent radii plus 0.1 Å, and hollows of different stacking aren't told apart. Wavenumbers are with the slab held still, so by the reduced mass the stretch of a bond to one of its atoms is too low, by up to about half where that atom is much the lighter. The layer is held still too, so the stretch of a heavy atom's bond to one of its light atoms can be several times too low. The layer's copies are spectators, and whatever the equation names is added to them. Every structure has that same count, which stay whole on the slab but are arranged anew, and its energy is taken against the layer alone, as its own search arranged it, which needn't be the lowest way. What is added can squeeze the spectators into the rest of a small cell, which can cost more than on a wide face at this coverage. Only a metal atom that is added, bare or in a complex, may bond to spectators, and not if one of its ligands is their like. Any other bond to one counts as another species, and so as another step. Whether such a layer would form, or last at a process's temperature, isn't tested here. Each reactant and product is at its lowest found, in a cell of its own with the whole layer. But Si3H8* was sought by landing the free molecule, so a lower form may lie behind a barrier. A path may pass through such a form, and the values still count from the given one.", "the_layer_alone_in_rev-vdW-DF2": {"copies_by_their_bonds": {"Cl to 1 Ru and 1 Si": 4, "Cl to 1 Ru": 1, "Cl to 2 Ru and 1 Si": 1, "Cl to 1 Si": 1}}, "search": "The learned potential PET-MAD began 18 scans and 40 guesses with the bonds half made, tried tops in 64 further arrangements of the spectators, and refined the lowest. A further search put DFT's top on the clean face among the spectators. DFT tried only the lowest few paths, and a lower one may exist. Moves between sites, of the spectators too, are taken to be faster than the step.", "known_errors": ["Against 15 barriers of small molecules on Ru, Rh, Ir and NiAl, derived from measurements (three are those of functionals that match molecular beams, one of them RPBE), the mean absolute error was 0.41 eV (46% of the mean size) in rev-vdW-DF2, 0.50 (55%) in r²SCAN+rVV10, 0.35 (39%) in optB88-vdW and 0.16 (18%) in RPBE. On average rev-vdW-DF2 put the 7 from the gas 0.56 eV (77%) too low, the 5 splittings on the surface 0.29 eV (31%) too low and the 3 recombinations 0.28 eV (22%) too high. In rev-vdW-DF2, 29 differences between them of over 0.2 eV (0.87 on average) were 58% off, and 86% had the right sign. So rev-vdW-DF2 missed our pass mark (0.2 eV and 25%, with differences under 50% off and 85% right in sign). RPBE met it. Trends between faces are barely tested. No measured case had a halogen, a precursor or a large ligand, or was on Mo or a silicide.", "That check is of clean faces. Among spectators only two values were checked, water's binding among O on Ru and CO's barrier to burning among O on Rh (with 0.44 of a layer, against the measured 0.5), and the mean absolute error was 0.18 eV (20% of the mean size) in rev-vdW-DF2, 0.33 (37%) in r²SCAN+rVV10, 0.18 (21%) in optB88-vdW and 0.27 (30%) in RPBE. These are too few for a pass.", "A lower arrangement may exist. A fragment that is no step's reactant has seldom had such a start.", "Of 161 random states and tops on covered faces, a search twice as long from another seed found one lower by over 0.1 eV for 29 (18%), by 1.12 eV at most, and only a higher one for 25. It found one for 1 of the 2 that had none.", "In 14 random cases with no spin in the narrower cells, VASP's r²SCAN+rVV10 gave the saddles' heights over their two ends within 0.008 eV of this program's on average (1.0% of their mean size), and 0.04 eV at worst."], "outcome": "The top is a saddle that was converged on DFT's forces, with a negative curvature along its mode. DFT relaxations from its two sides gave the structures before and after it. Those could stop at 0.05 eV/Å, so either may be a shelf and no true minimum. The saddle's mode hardly changes the reacting Si–H distance, so it's mainly another motion, such as a turn, a slide or an approach to the slab.", "top_above_the_reactants_eV": {"covered": {"rev-vdW-DF2": 1.07, "r²SCAN+rVV10": 1.17, "optB88-vdW": 1.11, "RPBE": 1.3, "range": "0.23 eV, 20% of their mean size (0.10 eV without RPBE)"}, "clean": {"r²SCAN+rVV10": 0.78, "optB88-vdW": 0.65, "RPBE": 0.78}}, "top_above_the_free_molecule_eV": {"covered": {"rev-vdW-DF2": -1.13, "r²SCAN+rVV10": -1.06, "optB88-vdW": -1.01, "RPBE": 0.89, "range": "2.02 eV, 198% of their mean size (0.12 eV without RPBE)", "signs": "differ, but only by RPBE's"}, "clean": {"rev-vdW-DF2": -3.13, "r²SCAN+rVV10": -3.46, "optB88-vdW": -2.83, "RPBE": -1.58}}, "top_above_the_products_eV": {"covered": {"rev-vdW-DF2": 0.14, "r²SCAN+rVV10": 0.25, "optB88-vdW": 0.1, "RPBE": -0.04, "range": "0.29 eV, 219% of their mean size (0.15 eV without RPBE)"}, "clean": {"r²SCAN+rVV10": 0.56, "optB88-vdW": 0.49, "RPBE": 0.63}}, "reaction_energy_eV": {"covered": {"rev-vdW-DF2": 0.93, "r²SCAN+rVV10": 0.93, "optB88-vdW": 1.0, "RPBE": 1.34, "range": "0.41 eV, 39% of their mean size (0.07 eV without RPBE)", "signs": "agree"}}, "rise_of_the_top_from_the_clean_face_eV": {"r²SCAN+rVV10": 2.4, "optB88-vdW": 1.81, "RPBE": 2.47, "signs": "agree"}, "rates": {"about": "By transition-state theory, at kT/h over the highest in free energy of the top and the two sides, with no tunnelling, diffusion or count of equivalent paths. Where two fragments meet, a constant is per site, and is to be multiplied by both coverages. The adsorbate's atoms vibrate harmonically on a rigid slab, with imaginary modes and those under 50 cm⁻¹ raised to that, which understates the entropy of what is loosely bound. They leave out the layer's own vibrations and the entropy of its arrangements.", "°C": [200, 300, 400], "forward": {"rev-vdW-DF2_zero_point_change_to_the_top_eV": -0.01, "rev-vdW-DF2_prefactor_over_the_top_at_300_°C_per_s": "4.7e+12", "log10_rate_constant_per_s": {"rev-vdW-DF2": [1.3, 3.3, 4.7], "r²SCAN+rVV10": [0.2, 2.4, 4.0], "optB88-vdW": [0.9, 3.0, 4.5], "RPBE": [-2.4, 0.2, 2.0], "range": [3.7, 3.1, 2.7], "range_without_RPBE": [1.1, 0.9, 0.7]}}, "backward": {"rev-vdW-DF2_zero_point_change_to_the_top_eV": -0.04, "rev-vdW-DF2_prefactor_over_the_top_at_300_°C_per_s": "3.1e+13", "log10_rate_constant_per_s": {"rev-vdW-DF2": [12.3, 12.6, 12.8], "r²SCAN+rVV10": [11.2, 11.7, 12.0], "optB88-vdW": [12.7, 12.9, 13.1], "RPBE": [13.0, 13.1, 13.1], "range": [1.8, 1.4, 1.1], "range_without_RPBE": [1.5, 1.2, 1.1]}}, "from_the_gas": {"about": "Of an ideal gas that is trapped at every collision, and then either leaves or takes this step, on 15 sites a nm². It assumes a free way to where the path begins, which may be a ready hole in the layer, so the real chance may be orders of magnitude lower.", "collisions_per_site_and_s_at_10_Pa": [8400.0, 7600.0, 7000.0], "log10_chance_per_collision_if_the_way_in_is_free": {"rev-vdW-DF2": [0.0, 0.0, 0.0], "r²SCAN+rVV10": [0.0, 0.0, 0.0], "optB88-vdW": [0.0, 0.0, -0.1], "RPBE": [-17.6, -15.8, -14.4], "range": [17.6, 15.8, 14.4], "range_without_RPBE": [0.0, 0.0, 0.1]}}}, "in_rev-vdW-DF2": {"apart": {"Si3H8*": "Si to 2 Ru and 1 Si (×2); H to 1 Ru (×4)", "H*": "H to 1 Ru and 1 Si", "SiH3SiH2SiH2*": "Si to 2 Ru; H to 1 Ru (×3); Si to 2 Ru and 1 Si"}, "along_the_path": {"before": {"eV_against_the_top_on_the_structures_mesh": -0.48, "parting_Si8–H9_Å": 1.72, "bonded": "Si to 2 Ru and 1 Si; H to 1 Ru (×2); Si to 2 Ru"}, "top": {"eV_against_the_top_on_the_structures_mesh": 0.0, "parting_Si8–H9_Å": 2.87, "bonded": "Si to 2 Ru and 1 Si (×2); H to 1 Ru; H to 2 Ru"}, "after": {"eV_against_the_top_on_the_structures_mesh": -0.02, "parting_Si8–H9_Å": 2.86, "bonded": "Si to 2 Ru and 1 Si (×2); H to 1 Ru; H to 2 Ru"}}, "at_the_top": {"bonds_to_the_slab_Å": {"Si5–Ru(s)": [2.39, 2.68], "Si5–Si(s)": [2.69], "H6–Ru(s)": [1.71], "Si8–Ru(s)": [2.42, 2.52], "Si8–Si(s)": [2.84], "H9–Ru(s)": [1.75, 1.87]}, "own_bonds_Å": {"Si1–H2": 1.49, "Si1–H3": 1.49, "Si1–H4": 1.49, "Si1–Si5": 2.37, "Si5–H6": 1.71, "Si5–H7": 1.51, "Si5–Si8": 2.8, "Si8–H10": 1.49, "Si8–H11": 1.49}, "bader_charge_e": 0.53, "bader_charges_e": {"Si1": 2.11, "Si5": 1.09, "Si8": 1.61}, "work_function_eV": {"the_layer_alone": 5.92, "with_it": 5.58}, "wavenumbers_cm-1": "66 75 137 153 174 189 217 259 307 321 430 485 493 499 520 528 605 702 713 721 822 903 907 940 1132 1428 1586 2047 2139 2152 2154 2168 2197", "to_the_nearest_spectators_Å": ["H7–Cl(l) 2.56", "H9–Cl(l) 2.68", "Si5–Cl(l) 3.44"], "structure_Å": "Si1 0.00 0.00 3.63; H2 -0.33 1.20 4.46; H3 1.44 -0.35 3.76; H4 -0.87 -1.15 4.02; Si5 -0.67 0.61 1.44; H6 -1.18 -0.99 1.11; H7 -1.97 1.30 1.74; Si8 1.08 2.79 1.42; H9 2.76 4.91 0.46; H10 2.02 2.23 2.44; H11 0.00 3.48 2.17; Si(s) -2.15 1.49 -0.64; Ru(s) 0.35 1.42 -0.57; Ru(s) -1.26 -1.03 -0.60; Si(s) -0.42 3.99 -0.67; Ru(s) 2.00 3.76 -0.61; Ru(s) 3.62 6.25 -0.52; Cl(l) -2.56 3.80 1.72; Cl(l) 4.83 6.01 1.77; Cl(l) -3.78 -0.63 2.22"}}, "notes": ["Where a top lies below the reactants or the products, the barrier is only the rise to the higher of those."], "doubts": ["The barrier to getting through the layer from the gas has no estimate here, and may be what limits this step.", "Some of these results are doubtful; see the notes after them."], "notes_on_the_results": {"doubts": ["Si3H8*, with the layer, moves an atom of the slab by about 0.78 Å, so it doesn't simply lie on the face as that was cut.", "On PET-MAD 13 of 112 starts of Si3H8* broke up, so it may split where it reaches the slab, as most of those starts put it in a ready hole in the layer. Its state is only the lowest that stayed whole.", "On PET-MAD 82 of 112 starts of Si3H8* on the clean face broke up, so it may split as it lands. Its state is only the lowest that stayed whole.", "SiH3SiH2SiH2*, with the layer, moves an atom of the slab by about 0.85 Å, so it doesn't simply lie on the face as that was cut.", "On a rigid slab the saddle has no imaginary mode, so its lowest one is left out of the rates.", "The top, with the layer, moves an atom of the slab by about 0.82 Å, so it doesn't simply lie on the face as that was cut.", "The clean face's top moves an atom of the slab by 0.83 Å, so it doesn't simply lie on the face as that was cut."]}, "run_times": ["a search for a fragment's layers with the learned potential PET-MAD (80 atoms): 1,948 s on 16 vCPUs (AMD EPYC).", "anneals by molecular dynamics, and relaxations with a learned potential, and not DFT (71 atoms): 162 s on one shared H100.", "relaxations with a learned potential, and not DFT (71 atoms): 2 s on one shared H100.", "rev-vdW-DF2 relaxation of a slab in our DFT code, 5 runs (71 atoms): 51 to 150 s each on 16 vCPUs (AMD EPYC, Intel Xeon).", "rev-vdW-DF2 single point on a slab in our DFT code, with a search for lower electronic states, 4 runs (71 to 82 atoms): 20 to 295 s each on 16 vCPUs (AMD EPYC, Intel Xeon).", "a search for a fragment's poses with the learned potential PET-MAD (75 atoms): 944 s on 16 vCPUs (AMD EPYC).", "a search for a step's saddles with the learned potential PET-MAD, 3 runs (75 to 82 atoms): 270 to 1,118 s each on 16 vCPUs (AMD EPYC).", "a search for a fragment's poses among spectators with the learned potential PET-MAD (82 atoms): 1,217 s on 16 vCPUs (Intel Xeon).", "rev-vdW-DF2 search for a saddle and its ends in our DFT code, with the learned potential PET-MAD choosing the steps (82 atoms): 472 s on 16 vCPUs (AMD EPYC).", "r²SCAN+rVV10 single point on a slab in our DFT code, with a search for lower electronic states, 2 runs (71 to 82 atoms): 83 to 285 s each on 16 vCPUs (AMD EPYC, Intel Xeon).", "optB88-vdW single point on a slab in our DFT code, with a search for lower electronic states, 2 runs (71 to 82 atoms): 33 to 70 s each on 16 vCPUs (AMD EPYC, Intel Xeon).", "RPBE single point on a slab in our DFT code, with a search for lower electronic states, 2 runs (71 to 82 atoms): 23 to 69 s each on 16 vCPUs (AMD EPYC, Intel Xeon).", "rev-vdW-DF2 force constants of an adsorbate by finite differences in our DFT code, 2 runs (82 atoms): 725 to 758 s each on 16 vCPUs (Intel Xeon)."]}